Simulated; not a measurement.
{"material": "amorphous Ti₉₁Si₉ oxide", "nominal_atomic_percent": {"O": 66.67, "Si": 3.0, "Ti": 30.33}, "how_its_cells_were_made": "The learned potential PET-MAD-S 1.6 cooled 6 melts of about 99 atoms (starting temperature 2600 to 3100 K) at 58 to 69 K/ps, with its pressure corrected to DFT's, to 45% of their starting temperature, and then to 300 K in a few ps. VASP, in r²SCAN+rVV10 without spin, then relaxed each glass's atoms and volume at 0 K. Springs kept the hot anions from pairing. So fast a quench leaves more disorder than a real glass has, and the composition may really crystallise or unmix.", "cells": 6, "density": {"method": "The volume that VASP's r²SCAN+rVV10 gave after the learned potential's quench.", "known_error": "It was 4% from the measured density (root mean square) in 45 oxide glasses and dense films.", "g_per_cm3": 3.77}, "thermal_conductivity": {"method": "Calculated by the harmonic theory of Allen and Feldman, in r²SCAN+rVV10 without spin, by our plane-wave PAW DFT code. That relaxed each cell's atoms again at its volume, to 0.003 eV/Å, and found its force constants by perturbation theory, at 500 eV and Γ. They were interpolated to 4×4×4 wavevectors, with the long-ranged forces of the Born charges. A mode's diffusivity sums its couplings to the others by the heat flux, and we gave that sum's delta function a Gaussian's standard deviation of 1.2 to 1.3 meV, which is four spacings of the lower half of the modes. The modes have Bose–Einstein statistics, and the structure is frozen at every temperature. Anharmonicity, the long free paths of sound waves, any electrons' heat and a film's interfaces are left out.", "known_error": "It usually reads low, and it failed its check on films. For about 55 bulk oxide glasses at room temperature, it gave a median 0.8 of the measured value, and 0.65 to 1.1 for eight in ten. About a quarter of those were measured as diffusivities, which we multiplied by our own heat capacities. For 19 oxide and nitride films the median was 0.8 too, but that range was 0.5 to 1.6, and it predicted the changes between one laboratory's films no better than assuming none. In–Zn and In–Ga–Zn oxides read 0.45 to 0.75, and no oxide of Hf or Zr could be checked. Other temperatures are nearly unchecked, and the cold values can be much lower still, as Si₃N₄'s was at 100 K.", "numerical_tests": "In tests on three to fourteen oxide cells each, other k-points, a higher cutoff or HSE06 moved the value at 300 K by under 2%. Twice the atoms moved Al₂O₃'s by 2%, and SiO₂'s by −1 ± 8%. VASP's force constants, with our own sum, agreed within 3% in two cells.", "at_300_k_w_per_m_k": 1.14, "its_standard_error_over_the_cells": 0.02, "by_cell_at_300_k_w_per_m_k": {"1": 1.22, "2": 1.11, "3": 1.16, "4": 1.19, "5": 1.07, "6": 1.1}, "thermal_diffusivity_at_300_k_mm2_per_s": 0.444, "by_temperature_w_per_m_k": {"100 K": 0.505, "150 K": 0.747, "200 K": 0.924, "250 K": 1.05, "300 K": 1.14, "400 K": 1.26, "500 K": 1.33, "600 K": 1.37}}, "minimum_thermal_conductivity": {"method": "Cahill and Pohl's formula, for comparison, with the speeds of sound from Voigt's averages of VASP's r²SCAN+rVV10 elastic constants. For those a learned potential proposed how the ions follow a strain.", "known_error": "For about 75 oxides and nitrides, the value at 300 K was a median 1.0 times the measured one, and 0.7 to 1.6 for eight in ten. Such cells' Young's moduli average about a fifth under the measured ones, so the speeds are probably a tenth low.", "longitudinal_and_transverse_speeds_km_per_s": [6.61, 3.6], "at_300_k_w_per_m_k": 1.2, "at_high_temperature_w_per_m_k": 1.5}, "thermodynamics": {"method": "Our harmonic sums over the same r²SCAN+rVV10 modes of our DFT code, at constant volume.", "known_error": "They weren't checked against measurements. They leave out anharmonicity, expansion, the glass transition and the configurational entropy.", "heat_capacity_j_per_g_k": {"100 K": 0.239, "150 K": 0.392, "200 K": 0.516, "250 K": 0.611, "300 K": 0.682, "400 K": 0.776, "500 K": 0.832, "600 K": 0.866}, "vibrational_entropy_at_300_k_j_per_k_and_mole_of_atoms": 16.5, "zero_point_energy_mev_per_atom": 77.7}, "vibrations": {"method": "Our sums over the same harmonic r²SCAN+rVV10 modes and Allen–Feldman diffusivities of our DFT code, with the cells pooled. A participation ratio is 1 where all atoms share a mode's energy equally.", "known_error": "They weren't checked against measurements. In four cells of various glasses, VASP's wavenumbers agreed within about 5 cm⁻¹ (root mean square). So small a cell describes the lowest band poorly, and overstates a localised mode's participation ratio.", "columns": ["per cent of the modes", "their mean diffusivity in mm²/s", "per cent of the conductivity at 300 K", "their mean participation ratio at Γ", "per cent of the infrared intensity at Γ, by the Born charges of every cell"], "by_wavenumber_per_cm": {"0 to 100": [4.4, 0.889, 12.3, 0.36, 0.8], "100 to 200": [15.1, 0.553, 25.3, 0.43, 4.3], "200 to 300": [17.5, 0.464, 22.9, 0.47, 12.7], "300 to 400": [15.5, 0.398, 15.5, 0.47, 18.7], "400 to 500": [14.1, 0.336, 10.3, 0.42, 20.9], "500 to 600": [12.0, 0.308, 6.8, 0.41, 18.3], "600 to 700": [7.9, 0.256, 3.1, 0.32, 9.8], "700 to 800": [5.1, 0.317, 1.9, 0.26, 4.7], "800 to 900": [4.6, 0.304, 1.3, 0.21, 5.1], "900 to 1000": [2.8, 0.222, 0.5, 0.11, 2.9], "1000 to 1100": [0.9, 0.149, 0.1, 0.05, 1.6], "1100 to 1200": [0.1, 0.02, 0.0, 0.02, 0.1]}}, "dielectric_response": {"method": "Perturbation theory in r²SCAN+rVV10 by our DFT code, on a shifted 2×2×2 mesh, with the ions' part from the harmonic modes at Γ. One soft mode can dominate that part in a cell, so these are medians over every cell.", "known_error": "These weren't themselves checked against measurements. In 356 oxide cells both constants were a median 2% above those of a method in VASP, whose static constant erred by about 25% against measured oxides. That one was 1.6 to 1.8 times too high for five of nine films with much La or Zr, and only 0.4 to 0.6 of the four highest measured constants, those of Nb₂O₅, SrTa₂O₆, LaLuO₃ and a bismuth borate.", "electronic_dielectric_constant": 5.26, "static_dielectric_constant": 28.0, "mean_born_charges_e": {"O": -2.58, "Si": 4.03, "Ti": 5.27}}, "run_times": ["r²SCAN+rVV10 relaxation, perturbation theory with a field and Allen–Feldman sums in our DFT code, 6 runs (99 atoms): 436 to 557 s each on 16 vCPUs (AMD EPYC)."]}